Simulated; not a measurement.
{"formula": "Na2O", "space_group": "Fm-3m", "property": "phonon spectrum", "method": {"name": "harmonic phonons by finite displacements in r²SCAN", "program": "The DFT code for the forces and phonopy 4.13 for the interpolation, with our own scripts for the force constants and sums", "known_error": "In our tests of r²SCAN on insulators without moments, the highest optical frequency at Γ, without any longitudinal shift, was typically 1.3% from the measured one (91 crystals) and the entropy at 298 K 1.2% (62), with nine in ten within about 6 and 4%, but one soft polar mode was 30% too low."}, "notes": ["The force constants are from frozen waves at 19 distinct wavevectors, on a superlattice that is at least 21 Å across.", "The LO–TO splitting is from Born charges and ε∞ found by perturbation theory with r²SCAN.", "The optical frequencies at Γ are without the shift of the longitudinal modes.", "The sums over the modes are given whether or not the crystal survives to each temperature, and leave out anharmonicity and thermal expansion.", "An instability between the calculated wavevectors could be missed, as could a weak one to a uniform strain.", "The Debye temperature is that of a Debye spectrum with the same mean frequency, and can lie far from the usual one, which rests on the sound waves.", "The dispersion's lines are in the reciprocal axes of the conventional cell, and run from Γ up to the wave that doubles the primitive cell. A point with * is interpolated, which is least sure for the lowest branches, and can make a real mode imaginary. At ζ = 0 the longitudinal modes have their shift for that direction.", "The remaining notes are on the crystal's structure and ground state.", "The gap in r²SCAN is typically 20 to 30% too narrow, by our tests."], "values": {"has_imaginary_modes": false, "highest_frequency_cm-1": 449, "optical_frequencies_at_gamma_cm-1": [245, 245, 245, 298, 298, 298], "highest_longitudinal_frequency_at_gamma_cm-1": 449, "frequencies_at_zone_boundary_cm-1": {"X": [112, 133, 133, 260, 260, 305, 305, 327, 369], "L": [161, 161, 210, 210, 230, 258, 295, 295, 390]}, "dispersion_cm-1": {"(ζ, 0, 0)": {"ζ = 0": [0, 0, 0, 245, 245, 245, 298, 298, 449], "ζ = 1/4": [44, 44, 98, 231, 248, 248, 299, 299, 445], "ζ = 1/2": [94, 94, 192, 196, 255, 255, 300, 300, 430], "ζ = 3/4": [122, 122, 140, 259, 259, 277, 304, 304, 401], "ζ = 1": [112, 133, 133, 260, 260, 305, 305, 327, 369]}, "(ζ, ζ, 0)": {"ζ = 0": [0, 0, 0, 245, 245, 245, 298, 298, 449], "ζ = 1/4": [70, 91, 128, 232, 238, 254, 297, 300, 436], "ζ = 1/2": [115, 175, 196, 214, 225, 278, 297, 315, 392], "ζ = 3/4": [118, 154, 167, 237, 272, 302, 310, 327, 350], "ζ = 1": [112, 133, 133, 260, 260, 305, 305, 327, 369]}, "(ζ, ζ, ζ)": {"ζ = 0": [0, 0, 0, 245, 245, 245, 298, 298, 449], "ζ = 1/8*": [49, 49, 77, 242, 242, 246, 298, 298, 444], "ζ = 1/4": [101, 101, 152, 234, 234, 248, 297, 297, 427], "ζ = 3/8*": [141, 141, 208, 221, 221, 252, 296, 296, 403], "ζ = 1/2": [161, 161, 210, 210, 230, 258, 295, 295, 390]}}, "density_of_states": {"bin_width_cm-1": 25, "percent_of_modes": [0, 0, 1, 2, 6, 10, 7, 6, 7, 10, 13, 11, 14, 3, 3, 4, 2, 1]}, "mean_frequency_cm-1": 243, "mean_frequency_by_element_cm-1": {"Na": 211, "O": 307}, "debye_temperature_of_the_mean_frequency_K": 467, "widest_gap_cm-1": 0, "zero_point_energy_meV_per_atom": 45.2, "vibrational_free_energy_meV_per_atom": {"50 K": 45, "100 K": 44, "200 K": 32, "298 K": 12, "600 K": -92, "1000 K": -289}, "vibrational_entropy_J_per_K_mol_atoms": {"50 K": 1.0, "100 K": 5.4, "200 K": 16.0, "298 K": 24.3, "600 K": 40.6, "1000 K": 53.1}, "isochoric_heat_capacity_J_per_K_mol_atoms": {"50 K": 2.9, "100 K": 10.6, "200 K": 19.2, "298 K": 22.0, "600 K": 24.2, "1000 K": 24.7}, "isochoric_specific_heat_at_298_K_J_per_g_K": 1.07, "mean_on_site_force_constant_N_per_m": {"Na": 67, "O": 94}, "rms_displacement_along_one_axis_at_298_K_Å": {"Na": 0.111, "O": 0.096}, "rms_displacement_along_one_axis_at_0_K_Å": {"Na": 0.063, "O": 0.062}}, "measured": ["The measured heat capacity is 23.03 J/(K·mol of atoms), at 298 K (quoted by the CRC Handbook of Chemistry and Physics, 2000).", "The measured standard entropy is 25.03 J/(K·mol of atoms), at 298 K (quoted by the CRC Handbook of Chemistry and Physics, 2000).", "A measured heat capacity is at constant pressure, and so tends to lie above one at constant volume. It also includes any share of the spins and of the conduction electrons.", "A measured entropy includes any share of the spins and of the conduction electrons, and what expansion adds, which a value at a fixed volume leaves out.", "Measured: heat capacity 68.89 J/(mol K) (298 K).", "Measured: heat capacity 69.1 J/(mol K) (298 K).", "Measured: heat capacity 69.09 J/(mol K), or 23.03 J/(K·mol of atoms) (298.15 K, evaluated compilation).", "Measured: standard entropy 75.1 J/(mol K) (298 K).", "Measured: standard entropy 72.8 J/(mol K) (298 K).", "Measured: standard entropy 75.06 J/(mol K), or 25.02 J/(K·mol of atoms) (298.15 K)."], "structure": {"cell": {"a": 5.498}, "sites": [["Na", "8c", 0.25, 0.25, 0.25], ["O", "4a", 0, 0, 0]], "relaxed_in": "r²SCAN", "starting_structure": "a measured one from the Crystallography Open Database"}, "ground_state": {"method": "r²SCAN", "program": "dft", "energy_above_hull_meV_per_atom": 0, "magnetic_order": "none"}, "notes_on_the_results": {"notes": ["The zone's boundary is listed only where a wave doubles the cell. The softest mode there has 100% of its kinetic energy on Na, and moves the atoms mostly along the wavevector. Na moves furthest.", "The spectrum has no gap wider than 6 cm⁻¹."]}, "run_times": {"this_property": ["r²SCAN single point, 15 runs: from 5 s (3 atoms, 8×8×8 k-mesh) to 18 s (12 atoms, 128 k-points) on 4 vCPUs (AMD EPYC), summing to 3.2 min.", "r²SCAN single point, 26 runs (24 atoms, 64 k-points): 12 to 24 s each on 16 vCPUs, summing to 6.6 min.", "r²SCAN DFPT permittivity and Born charges with their ground state (3 atoms, 7×7×7 k-mesh, further k-points of its own for the field's response): 5 s on 4 vCPUs (AMD EPYC).", "phonopy, phonon spectrum and thermal properties from given force constants (3 atoms): 3 s on 4 vCPUs (AMD EPYC).", "phonopy, phonon density of states from given force constants (3 atoms): 13 s on 4 vCPUs (AMD EPYC).", "phonopy, phonon dispersion from given force constants (3 atoms): 4 s on 4 vCPUs (AMD EPYC).", "Together these used 2.0 vCPU-hours."]}}